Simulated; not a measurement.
{"formula": "TiRh2Cd", "space_group": "P4/mmm", "property": "orbital make-up of the electronic states", "method": {"name": "r²SCAN, with Löwdin's projections of the states", "program": "our DFT code", "known_error": "In our tests on 61 crystals, our DFT code and VASP agreed within 0.05 eV on a centre and 1 point on a share nine times in ten, but another choice of orbitals often changes a share by 10 to 60% of itself, and typically moves a centre by 0.1 eV, or by 0.3 for an early metal's d and 0.7 for a metal's p."}, "notes": ["Our DFT code projects the states on free atoms' orbitals, made orthogonal by Löwdin's method, and our own script averages over energy, so counts and shares are approximate.", "A shell's centre is the mean energy of the middle 80% of its filled states, over all its element's atoms, and its marks are the means around their 10% and 90% points. Its count includes its share of the bonds, so a formally empty shell has one too.", "In our tests against measurement (in arXiv:1505.05245 and arXiv:2007.11150), r²SCAN put the d states of Zn and Cd 1.6 to 3.2 eV too high.", "Energies are from the Fermi level, and states are counted down to −12 eV, or −17 for Ti 3d and Cd 4d. A shell may have gaps between its marks, so its centre is a mean and needn't be a level. Weight in a distant band can pull a mark far out, and the centre too.", "Densities of states are of both spins, and are converged to about 5%, except beside narrow peaks and in dips. Those at the Fermi level are averaged over about 0.1 eV, so beside a steep edge they take in its tail.", "The rest of the states lies in shells that aren't named, such as most elements' outer s, or in no orbital, as between the atoms. Most metals' empty p shells aren't projected on, so their neighbours' counts and shares take in part of that weight."], "structure": {"cell": {"a": 3.112, "c": 6.384}, "sites": [["Ti", "1a", 0, 0, 0], ["Rh", "2h", 0.5, 0.5, 0.223], ["Cd", "1b", 0, 0, 0.5]], "relaxed_in": "r²SCAN", "starting_structure": "a calculated one from the Open Quantum Materials Database"}, "values": {"filled_shells": {"Ti 3d": {"electrons_per_atom": 2.7, "centre_eV": -2.87, "lower_mark_eV": -4.5, "upper_mark_eV": -0.8}, "Rh 4d": {"electrons_per_atom": 8.5, "centre_eV": -2.81, "lower_mark_eV": -4.4, "upper_mark_eV": -1.3}, "Cd 4d": {"electrons_per_atom": 10.0, "centre_eV": -9.0, "lower_mark_eV": -9.3, "upper_mark_eV": -8.4}}, "states_at_the_fermi_level_per_eV_per_atom": 0.17, "mean_states_per_eV_per_atom_in_ranges_from_the_fermi_level": {"−1.5 to 0 eV": 0.64, "−0.3 to 0 eV": 0.25, "0 to 0.3 eV": 0.21, "0 to 1.5 eV": 0.88}, "shares_at_the_fermi_level_percent": {"Rh 4d": 52, "Ti 3d": 32, "the rest": 16}, "states_at_the_fermi_level_per_eV_per_atom_of_its_element": {"Ti 3d": 0.22, "Rh 4d": 0.18, "Cd 4d": 0.002}}, "ground_state": {"method": "r²SCAN", "program": "our DFT code", "energy_above_hull_meV_per_atom": 0, "magnetic_order": "none"}, "notes_on_the_results": {"notes": ["Within 1.5 eV of the Fermi level the density of states, per eV and atom and averaged over about 0.1 eV, is highest (1.49) at +0.90 eV. Within 1.5 eV of the Fermi level it is lowest (0.13) at +0.05 eV."]}, "run_times": {"this_property": ["Our DFT code, r²SCAN single point with density of states (4 atoms, 726 k-points, 4,851-point k-mesh for the density of states): 17 s on 4 vCPUs (Intel Xeon)."]}}